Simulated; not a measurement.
{"formula": "Li2CaCeF8", "space_group": "I-4", "property": "band gap", "method": {"name": "HSE06, without phonons or spin–orbit coupling, but for the values that name the coupling", "program": "dft", "known_error": "In our three tests on gaps that end in an empty f level, HSE06 without spin–orbit coupling lay 0 to 1.1 eV above the measured optical gap."}, "notes": ["The change that spin–orbit coupling makes to the gap is from HSE06 made self-consistent with it."], "values": {"band_gap_eV": 4.81, "gap_type": "direct", "valence_top_at": "Γ", "conduction_bottom_at": "Γ", "least_direct_gap_eV": 4.81, "band_gap_with_spin_orbit_eV": 4.65, "least_direct_gap_with_spin_orbit_eV": 4.65}, "structure": {"cell": {"a": 5.196, "c": 10.917}, "sites": [["Li", "2a", 0, 0, 0], ["Li", "2c", 0, 0.5, 0.25], ["Ca", "2b", 0, 0, 0.5], ["Ce", "2d", 0, 0.5, 0.75], ["F", "8g", 0.1586, 0.2746, 0.9141], ["F", "8g", 0.1686, 0.7768, 0.3285]], "relaxed_in": "r²SCAN", "starting_structure": "a calculated one, made by putting other elements into a structure from the Materials Project or the Crystallography Open Database and relaxing it with the learned potential PET-OMat"}, "ground_state": {"method": "r²SCAN", "program": "dft", "energy_above_hull_meV_per_atom": 0, "band_gap_eV": 3.06, "magnetic_order": "none"}, "run_times": {"this_property": ["HSE06 single point with band energies (12 atoms, 32 k-points, bands at 3 k-points): 42 s on 16 vCPUs (Intel Xeon).", "r²SCAN+SOC single point with band energies (12 atoms, 36 k-points, with a search for the band edges over many further k-points): 10 s on 16 vCPUs (Intel Xeon).", "HSE06+SOC single point with band energies (12 atoms, 32 k-points, bands at 2 k-points): 2.0 min on 16 vCPUs (Intel Xeon).", "Together these used 46 vCPU-minutes."]}}